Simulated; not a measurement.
{"formula": "La3NSe3", "space_group": "C2/m", "property": "phonon spectrum", "method": {"name": "harmonic phonons by finite displacements in r²SCAN+rVV10", "program": "Our DFT code for the forces and phonopy 4.13 for the interpolation, with our own scripts for the force constants and sums", "known_error": "In our tests of r²SCAN, 11 of 136 crystals with a measured structure had an imaginary mode, and in 7 crystals whose lowest mode was at 20i to 73i cm⁻¹, VASP's lay within 9 cm⁻¹ of it."}, "notes": ["The force constants are from frozen waves at 6 distinct wavevectors, on a superlattice that is at least 14 Å across.", "The LO–TO splitting is from Born charges and ε∞ found by perturbation theory in our DFT code with r²SCAN.", "The optical frequencies at Γ are without the shift of the longitudinal modes.", "The zone's boundary is listed only where a wave doubles the cell.", "The dispersion's lines are in the reciprocal axes of the conventional cell, and run from Γ up to the wave that doubles the primitive cell. A point with * is interpolated, which is least sure for the lowest branches, and can make a real mode imaginary. At ζ = 0 the longitudinal modes have their shift for that direction.", "A negative frequency is an imaginary one.", "Wavevectors q are in the reciprocal axes of the conventional cell. After ≡ comes the shortest equivalent one.", "The remaining notes are on the crystal's structure and ground state.", "The gap in r²SCAN+rVV10 is typically 20 to 30% too narrow, by our tests."], "caution": "Some of these results are doubtful; see the notes after them.", "structure": {"cell": {"a": 8.325, "b": 12.501, "c": 7.45, "beta": 100.78}, "sites": [["La", "4i", 0.1043, 0, 0.3189], ["La", "8j", 0.1936, 0.3507, 0.2241], ["N", "4i", 0.179, 0, 0.6478], ["Se", "4g", 0, 0.1651, 0], ["Se", "4h", 0, 0.2426, 0.5], ["Se", "4i", 0.3933, 0, 0.1544]], "relaxed_in": "r²SCAN+rVV10", "starting_structure": "a calculated one from the Alexandria database"}, "values": {"has_imaginary_modes": true, "most_imaginary_frequency_cm-1": -43, "most_imaginary_at": "q = (1, 0, 0) ≡ (0, 1, 0)", "highest_frequency_cm-1": 551, "optical_frequencies_at_gamma_cm-1": [24, 47, 49, 64, 72, 74, 76, 81, 81, 90, 93, 94, 98, 98, 103, 106, 107, 114, 115, 123, 125, 131, 133, 142, 144, 150, 155, 158, 158, 178, 194, 195, 226, 288, 385, 416, 469, 480, 484], "highest_longitudinal_frequency_at_gamma_cm-1": 551, "frequencies_at_zone_boundary_cm-1": {"q = (1, 0, 0) ≡ (0, 1, 0)": [-43, 37, 41, 44, 58, 60, 61, 72, 74, 78, 79, 87, 90, 93, 94, 100, 103, 106, 110, 114, 116, 117, 117, 131, 132, 135, 135, 143, 145, 152, 153, 175, 181, 196, 201, 226, 287, 385, 418, 481, 486, 537], "q = (1, 0, 1/2) ≡ (0, 1, 1/2)": [-24, -3, 47, 51, 52, 63, 67, 69, 69, 74, 83, 86, 87, 96, 98, 101, 101, 104, 113, 115, 116, 118, 121, 125, 132, 133, 143, 145, 147, 148, 149, 150, 175, 202, 210, 220, 292, 396, 433, 470, 497, 514], "q = (0, 0, 1/2)": [-10, 28, 39, 47, 50, 51, 66, 73, 77, 86, 86, 86, 87, 96, 97, 98, 98, 108, 109, 112, 115, 116, 121, 130, 131, 133, 139, 141, 148, 149, 151, 163, 174, 195, 217, 219, 291, 389, 470, 475, 480, 482], "q = (1/2, 1/2, 1/2)": [28, 28, 44, 47, 52, 55, 64, 72, 77, 78, 84, 90, 94, 94, 98, 102, 103, 105, 107, 110, 112, 120, 121, 122, 130, 133, 142, 142, 145, 147, 151, 156, 178, 194, 202, 240, 285, 402, 422, 486, 496, 499], "q = (1/2, 1/2, 0)": [35, 36, 41, 45, 53, 54, 68, 68, 71, 79, 80, 90, 91, 93, 96, 100, 101, 105, 106, 111, 116, 122, 123, 125, 127, 128, 136, 140, 147, 149, 155, 163, 174, 199, 223, 224, 289, 393, 442, 474, 499, 502]}, "dispersion_cm-1": {"(ζ, 0, 0)": {"ζ = 0": [0, 0, 0, 24, 47, 49, 64, 73, 76, 77, 81, 82, 89, 94, 96, 98, 98, 105, 106, 107, 114, 123, 125, 128, 133, 136, 142, 144, 150, 157, 158, 158, 194, 195, 211, 226, 288, 392, 469, 478, 480, 484], "ζ = 1/2*": [6, 35, 43, 50, 55, 60, 64, 69, 76, 76, 81, 86, 90, 93, 95, 97, 103, 104, 108, 113, 116, 118, 123, 126, 128, 134, 141, 142, 144, 147, 154, 161, 172, 202, 223, 224, 289, 393, 444, 484, 486, 501], "ζ = 1": [-43, 37, 41, 44, 58, 60, 61, 72, 74, 78, 79, 87, 90, 93, 94, 100, 103, 106, 110, 114, 116, 117, 117, 131, 132, 135, 135, 143, 145, 152, 153, 175, 181, 196, 201, 226, 287, 385, 418, 481, 486, 537]}, "(0, ζ, 0)": {"ζ = 0": [0, 0, 0, 24, 47, 58, 64, 72, 73, 78, 81, 81, 89, 93, 94, 98, 103, 104, 107, 114, 115, 121, 123, 125, 131, 133, 144, 150, 155, 155, 158, 176, 178, 194, 195, 226, 288, 385, 416, 469, 480, 551], "ζ = 1/2*": [-24, 22, 36, 43, 48, 58, 64, 65, 72, 75, 79, 84, 90, 93, 98, 99, 102, 104, 108, 116, 117, 121, 121, 125, 126, 136, 141, 146, 150, 154, 156, 175, 180, 196, 198, 226, 287, 385, 417, 477, 481, 544], "ζ = 1": [-43, 37, 41, 44, 58, 60, 61, 72, 74, 78, 79, 87, 90, 93, 94, 100, 103, 106, 110, 114, 116, 117, 117, 131, 132, 135, 135, 143, 145, 152, 153, 175, 181, 196, 201, 226, 287, 385, 418, 481, 486, 537]}, "(0, 0, ζ)": {"ζ = 0": [0, 0, 0, 24, 47, 49, 64, 73, 74, 76, 81, 81, 89, 94, 97, 98, 98, 106, 107, 108, 114, 123, 125, 126, 133, 142, 144, 146, 150, 158, 158, 169, 182, 194, 196, 226, 288, 390, 469, 475, 480, 484], "ζ = 1/4*": [9, 23, 32, 35, 46, 57, 57, 73, 74, 81, 81, 87, 90, 92, 96, 98, 100, 104, 105, 112, 115, 121, 126, 127, 130, 140, 140, 148, 149, 152, 153, 168, 174, 194, 207, 224, 289, 389, 470, 475, 480, 483], "ζ = 1/2": [-10, 28, 39, 47, 50, 51, 66, 73, 77, 86, 86, 86, 87, 96, 97, 98, 98, 108, 109, 112, 115, 116, 121, 130, 131, 133, 139, 141, 148, 149, 151, 163, 174, 195, 217, 219, 291, 389, 470, 475, 480, 482]}}, "density_of_states": {"bin_width_cm-1": 40, "percent_of_modes": [5, 17, 28, 23, 6, 5, 0, 2, 0, 2, 2, 2, 5, 1], "percent_imaginary": 1.0}, "mean_frequency_cm-1": null, "zero_point_energy_meV_per_atom": null, "vibrational_entropy_J_per_K_mol_atoms": null, "isochoric_heat_capacity_J_per_K_mol_atoms": null}, "ground_state": {"method": "r²SCAN+rVV10", "program": "our DFT code", "energy_above_hull_meV_per_atom": 65, "magnetic_order": "none"}, "notes_on_the_results": {"notes": ["There are imaginary modes at 3 of the 6 wavevectors that were calculated. The lowest calculated mode is 43i cm⁻¹ at the zone-boundary point q = (1, 0, 0) ≡ (0, 1, 0). It has 50% of its kinetic energy on La and 49% on Se. Se moves furthest. So the crystal would distort at 0 K, unless zero-point motion prevents it. Heat can make such a structure stable, which harmonic phonons can't show.", "The sums over the modes don't count as values, since they need every mode to be real. With every imaginary mode, which is 1.0% of all, taken as a real one of the same size, the sums over the zone give a mean frequency of 156 cm⁻¹, a zero-point energy of 29.0 meV per atom, and at 298 K an entropy of 39.5 and a heat capacity of 23.3 J/(K·mol of atoms). The lowest gap in the spectrum runs from 240 to 284 cm⁻¹.", "The remaining notes are on the crystal's structure and ground state.", "The crystal lies 65 meV per atom above another structure of this formula, one built by analogy with a form of Pr₃NSe₃, in space group Pnma."]}, "run_times": {"this_property": ["Our DFT code, r²SCAN+rVV10 single point (14 atoms, 64 k-points): 41 s on 4 vCPUs (Intel Xeon).", "Our DFT code, r²SCAN+rVV10 single point, 105 runs: from 11 s (14 atoms, 64 k-points) to 87 s (28 atoms, 32 k-points) on 16 vCPUs, summing to 74 min.", "Our DFT code, r²SCAN DFPT permittivity and Born charges with their ground state (14 atoms, 48 k-points, further k-points of its own for the field's response): 43 s on 16 vCPUs (Intel Xeon).", "phonopy, phonon spectrum and thermal properties from given force constants (14 atoms): 7 s on 4 vCPUs (Intel Xeon).", "phonopy, phonon density of states from given force constants (14 atoms): 3 s on 4 vCPUs (AMD EPYC).", "phonopy, phonon dispersion from given force constants (14 atoms): 2 s on 4 vCPUs (Intel Xeon).", "Together these used 20 vCPU-hours."]}}